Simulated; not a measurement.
{"material": "amorphous SiO₂/largely crystalline HfO₂ with an oxide layer of 50% Ca and 50% Dy", "family": "dipole layers between amorphous silica and largely crystalline hafnia", "design": {"dopant": "Ca", "codopant": "Dy", "share": 50}, "added_cations_1e14_per_cm2": {"Ca": 3.63, "Dy": 3.63}, "method": "Learned potentials made this structure. NEP89 quenched the two films, and PET-MAD relaxed them, and then, with every mass set to 25 u, melted the middle of the stack at 5000 K, held it at 3200 K for 4.5 ps, cooled it to 1400 K in 9 ps and then to 100 K, and relaxed it. r²SCAN in our DFT code at 500 eV (PAW, Γ point, dipole correction) then relaxed it for up to 12 steps, towards 0.12 eV/Å. Atoms tagged 0 stayed where the potentials put them, and those tagged 2 moved as one body. The undoped stacks' and crystalline oxides' values were calculated beforehand in our DFT code, with the same PAW files. A threshold shift is the vacuum step of a blank, which is the same stack with a layer of HfO₂, less this stack's. The learned potential is poor for open 4f shells, so it melted Y in place of Dy, and only the DFT relaxation tells the two apart. There Dy is trivalent, with its 4f electrons held in the core, so their levels are left out of the gap.", "check_against_measurements": "This method missed its check: for six elements, differences between mean shifts were 0.32 V off, where 0.25 was allowed and predicting no change gives 0.44. That supports a large change's direction, and not its size. The other quantities are unchecked. No measured shift was compared for Ca. Measured with Dy alone, in other stacks: about −0.25 V from a 1 nm cap, of which an unknown share reached the interface (Van Elshocht et al., Journal of Vacuum Science and Technology B 27, 209, 2009).", "limits": "There is no silicon channel, gate metal or fixed charge, and the layer was put at the interface by hand. The potentials have no explicit long-range electrostatics. PET-MAD's energies favour large dipoles more than r²SCAN's do, so it probably exaggerates differences between layers. The slab's free faces can set its gap. The melt's height is fixed by an assumed volume for each oxide, which the added thickness mostly repeats.", "note": "This is one small glass. Its step scatters from glass to glass by 0.6 to 1.2 V, depending on the layer, so only the mean of many is a prediction. A state's shares are as our DFT code divides it among the atoms, and another division would give other shares.", "caution": "Some of these results are doubtful; see the notes after them.", "zero_of_the_shifts": "The blank only adds HfO₂ to HfO₂, which should shift nothing, yet its vacuum step lies 0.26 ± 0.05 V from that of the stack with no layer, for an unknown cause. So the zero of these shifts is unsure by about that much, and those from the blank were mostly more negative than the measured ones.", "threshold_shift_of_all_cells_V": {"mean": -0.68, "standard_error": 0.082, "cells": 128, "mean_from_the_stack_with_no_layer": -0.415}, "r2SCAN": {"vacuum_step_hafnia_less_silica_eV": -0.046, "slab_gap_eV": 3.81, "highest_filled_state_shares": {"Si": 0.0, "O": 0.95, "Hf": 0.05, "Dy": 0.0, "Ca": 0.0}, "lowest_empty_state_shares": {"Si": 0.14, "O": 0.66, "Hf": 0.04, "Dy": 0.05, "Ca": 0.11}, "threshold_shift_V": -1.732, "largest_force_left_eV_per_angstrom": 0.053, "dopants": {"Ca": {"effective_coordination_number": 4.51, "oxygen_bond_angstrom": 2.342, "share_of_its_oxygens_on_Si": 0.6, "share_of_its_oxygens_on_Hf": 0.5}, "Dy": {"effective_coordination_number": 5.29, "oxygen_bond_angstrom": 2.245, "share_of_its_oxygens_on_Si": 0.24, "share_of_its_oxygens_on_Hf": 0.71}}, "Si_O_Si_bridges": 44, "oxygens_on_one_Si": 8, "O_O_bonds": 0}, "structure_from_the_learned_potentials": {"cell_angstrom": [10.5, 10.5, 29.0], "elements": "Si O O Si O O O O O O O O O O Si O O O O Si O Si O Si O O O Si O O Si O Si Si O O O O O Si O O Si Si Si Si Si O O O O O O Si Si O O O Si Si Si Si O O O O O O Si Si O O O O O Hf O O Hf Hf O O O Hf Hf O Hf O Hf O O Hf O O O O O O O O O O Hf Hf O Hf O Hf Hf Hf O O Hf O O O O O O O O Hf O O O O O O Hf O O Hf O Hf Hf O Hf O Hf Hf Hf O O O O O O O O Dy Dy O O Dy O Dy Ca O Ca Ca Ca O", "tags": "011000001100101101111111010100100110011011101011111001101100001100000110122221121212221222111222221221211121111121112211121121211222111122212122111111111111111111", "positions_angstrom": [[5.218, 5.362, 8.044], [0.773, 6.204, 11.558], [7.689, 3.8, 9.072], [4.324, 3.213, 6.155], [1.137, 1.319, 5.971], [6.629, 0.207, 6.173], [0.399, 10.289, 8.125], [4.559, 6.758, 7.485], [1.586, 5.276, 9.139], [4.835, 1.636, 12.376], [2.836, 3.386, 5.513], [2.194, 7.564, 6.701], [1.067, 8.017, 9.791], [7.838, 1.337, 8.291], [1.233, 3.648, 9.171], [8.958, 5.768, 10.19], [4.456, 1.588, 6.284], [9.379, 9.284, 10.147], [5.901, 8.808, 13.329], [8.777, 1.496, 12.332], [5.364, 5.556, 9.614], [4.411, 9.819, 9.528], [3.516, 0.226, 10.548], [5.365, 2.974, 11.586], [0.028, 6.51, 5.553], [8.457, 10.407, 12.339], [10.154, 7.907, 7.706], [1.564, 6.502, 10.188], [5.563, 3.87, 5.279], [4.366, 4.037, 7.578], [1.253, 2.663, 12.04], [4.326, 9.26, 6.332], [7.028, 4.199, 5.981], [9.05, 4.689, 9.054], [10.027, 8.483, 12.801], [3.38, 8.829, 8.697], [7.637, 2.713, 6.189], [5.416, 8.972, 10.537], [5.843, 2.427, 10.114], [1.472, 2.885, 6.25], [1.691, 6.503, 13.887], [7.668, 7.972, 11.644], [6.038, 8.226, 11.878], [0.607, 7.782, 6.383], [0.696, 5.524, 13.053], [0.201, 0.11, 6.504], [8.952, 9.003, 11.714], [5.485, 6.633, 11.904], [10.339, 1.902, 12.226], [8.222, 1.994, 13.78], [3.399, 9.871, 13.094], [1.792, 2.91, 7.841], [9.182, 0.542, 6.192], [4.493, 5.738, 10.957], [7.393, 2.306, 9.549], [9.522, 5.233, 7.602], [4.256, 4.21, 11.462], [1.779, 2.979, 10.531], [10.381, 8.952, 8.938], [7.81, 1.194, 6.689], [5.103, 0.162, 6.725], [3.623, 8.076, 7.272], [10.15, 3.492, 9.31], [8.182, 1.989, 10.92], [5.194, 0.178, 8.333], [0.514, 9.245, 5.668], [6.644, 5.122, 7.276], [0.252, 3.848, 5.776], [9.777, 5.136, 6.015], [3.534, 0.654, 12.145], [1.281, 4.011, 12.924], [8.309, 4.967, 5.293], [0.041, 9.807, 19.911], [5.468, 8.464, 21.896], [5.469, 5.745, 21.712], [1.971, 7.0, 23.294], [1.97, 5.746, 21.712], [7.349, 1.841, 19.665], [9.009, 6.012, 19.586], [5.466, 1.744, 23.285], [7.151, 9.799, 20.01], [3.716, 0.451, 23.65], [3.91, 9.943, 19.857], [7.217, 9.582, 22.182], [0.218, 4.337, 22.199], [1.965, 3.22, 21.903], [3.909, 8.609, 18.299], [7.214, 2.892, 23.719], [8.965, 1.744, 23.288], [8.968, 3.223, 21.907], [2.488, 2.616, 17.749], [4.141, 3.39, 17.049], [10.48, 9.501, 16.249], [7.217, 8.146, 23.716], [1.961, 0.496, 21.698], [8.972, 5.751, 21.718], [8.964, 0.498, 21.699], [1.97, 8.466, 21.895], [0.32, 4.519, 20.004], [0.215, 2.891, 23.721], [5.466, 0.494, 21.698], [7.722, 2.773, 16.397], [3.718, 4.334, 22.192], [6.675, 3.084, 14.628], [1.745, 5.278, 17.877], [5.432, 5.866, 19.62], [3.719, 8.148, 23.714], [2.002, 6.089, 19.677], [7.206, 3.35, 18.358], [0.76, 3.458, 18.155], [8.99, 7.495, 18.068], [3.732, 7.201, 19.742], [5.468, 6.998, 23.294], [8.651, 10.084, 17.937], [5.732, 4.729, 17.8], [3.737, 4.693, 20.03], [7.214, 0.45, 23.655], [3.721, 5.703, 23.667], [4.991, 2.452, 15.461], [0.132, 3.283, 16.269], [5.305, 2.261, 18.335], [3.719, 9.583, 22.178], [7.148, 4.553, 20.058], [5.556, 9.907, 17.838], [7.219, 5.703, 23.672], [3.933, 8.066, 16.091], [8.969, 8.469, 21.904], [9.656, 5.447, 13.554], [8.97, 0.61, 19.632], [5.468, 3.219, 21.9], [0.226, 5.704, 23.675], [1.964, 1.744, 23.286], [9.951, 1.949, 18.564], [5.561, 0.617, 19.515], [7.229, 8.523, 18.211], [8.847, 4.682, 18.041], [0.22, 9.585, 22.18], [0.213, 0.45, 23.655], [8.971, 7.001, 23.3], [0.061, 8.711, 18.232], [7.217, 4.337, 22.197], [7.054, 5.005, 14.941], [3.716, 2.892, 23.716], [0.223, 8.147, 23.714], [7.253, 8.064, 16.107], [6.478, 3.632, 12.561], [3.131, 6.626, 10.757], [10.389, 6.606, 15.985], [1.975, 8.094, 17.927], [9.235, 4.793, 15.803], [2.136, 6.575, 16.095], [5.488, 7.299, 18.05], [3.823, 5.113, 15.992], [9.292, 8.17, 15.12], [0.256, 7.12, 19.731], [5.622, 6.437, 16.028], [1.805, 8.338, 12.552], [7.235, 7.063, 19.75], [4.862, 9.764, 14.938], [7.876, 5.549, 12.056], [9.55, 1.23, 16.366], [2.299, 1.588, 12.582]]}, "structure_after_r2SCAN": {"cell_angstrom": [10.5, 10.5, 29.0], "elements": "Si O O Si O O O O O O O O O O Si O O O O Si O Si O Si O O O Si O O Si O Si Si O O O O O Si O O Si Si Si Si Si O O O O O O Si Si O O O Si Si Si Si O O O O O O Si Si O O O O O Hf O O Hf Hf O O O Hf Hf O Hf O Hf O O Hf O O O O O O O O O O Hf Hf O Hf O Hf Hf Hf O O Hf O O O O O O O O Hf O O O O O O Hf O O Hf O Hf Hf O Hf O Hf Hf Hf O O O O O O O O Dy Dy O O Dy O Dy Ca O Ca Ca Ca O", "tags": "011000001100101101111111010100100110011011101011111001101100001100000110122221121212221222111222221221211121111121112211121121211222111122212122111111111111111111", "positions_angstrom": [[5.218, 5.362, 8.044], [0.847, 5.957, 11.248], [7.794, 3.787, 9.159], [4.324, 3.213, 6.155], [1.137, 1.319, 5.971], [6.629, 0.207, 6.173], [0.399, 10.289, 8.125], [4.559, 6.758, 7.485], [1.793, 5.349, 8.914], [4.723, 1.806, 12.263], [2.836, 3.386, 5.513], [2.194, 7.564, 6.701], [1.083, 8.053, 9.766], [7.838, 1.337, 8.291], [1.326, 3.76, 9.136], [8.842, 6.002, 10.058], [4.456, 1.588, 6.284], [9.356, 9.376, 10.086], [5.836, 8.69, 13.394], [8.787, 1.58, 12.29], [5.415, 5.58, 9.593], [4.395, 9.849, 9.508], [3.458, 0.299, 10.429], [5.342, 3.099, 11.459], [0.028, 6.51, 5.553], [8.786, 10.452, 12.514], [10.154, 7.907, 7.706], [1.669, 6.527, 10.022], [5.563, 3.87, 5.279], [4.366, 4.037, 7.578], [1.278, 2.741, 11.931], [4.326, 9.26, 6.332], [7.028, 4.199, 5.981], [9.065, 4.797, 9.088], [10.198, 8.435, 12.555], [3.38, 8.829, 8.697], [7.637, 2.713, 6.189], [5.393, 9.073, 10.576], [5.795, 2.51, 9.995], [1.472, 2.885, 6.25], [1.932, 6.593, 13.476], [7.668, 8.178, 11.658], [6.03, 8.289, 11.882], [0.607, 7.782, 6.383], [0.908, 5.523, 12.823], [0.201, 0.11, 6.504], [9.039, 9.076, 11.662], [5.537, 6.701, 11.831], [10.244, 2.233, 12.052], [8.169, 2.111, 13.683], [3.548, 9.97, 12.943], [1.792, 2.91, 7.841], [9.182, 0.542, 6.192], [4.524, 5.826, 10.911], [7.369, 2.3, 9.535], [9.522, 5.233, 7.602], [4.225, 4.32, 11.41], [1.91, 3.045, 10.456], [10.381, 8.952, 8.938], [7.81, 1.194, 6.689], [5.103, 0.162, 6.725], [3.623, 8.076, 7.272], [10.26, 3.733, 9.446], [8.031, 1.714, 10.879], [5.194, 0.178, 8.333], [0.514, 9.245, 5.668], [6.644, 5.122, 7.276], [0.252, 3.848, 5.776], [9.777, 5.136, 6.015], [3.489, 0.751, 12.012], [1.53, 4.014, 12.87], [8.309, 4.967, 5.293], [0.305, 10.474, 19.395], [5.748, 9.111, 21.354], [5.75, 6.392, 21.17], [2.252, 7.647, 22.751], [2.251, 6.393, 21.17], [7.594, 2.462, 19.192], [9.268, 6.675, 19.089], [5.746, 2.391, 22.743], [7.409, 10.434, 19.454], [3.997, 1.098, 23.108], [4.172, 10.578, 19.344], [7.498, 10.229, 21.64], [0.499, 4.984, 21.657], [2.246, 3.866, 21.361], [4.166, 9.212, 17.82], [7.495, 3.539, 23.177], [9.245, 2.392, 22.746], [9.248, 3.87, 21.364], [2.685, 3.162, 17.346], [4.282, 4.162, 16.79], [10.918, 10.138, 15.849], [7.497, 8.793, 23.173], [2.242, 1.143, 21.156], [9.252, 6.398, 21.176], [9.245, 1.144, 21.157], [2.25, 9.114, 21.353], [0.615, 5.184, 19.481], [0.496, 3.538, 23.179], [5.747, 1.141, 21.156], [7.998, 3.413, 16.026], [3.998, 4.981, 21.65], [6.817, 3.581, 14.401], [2.11, 5.825, 17.37], [5.711, 6.532, 19.08], [4.0, 8.795, 23.172], [2.275, 6.764, 19.144], [7.436, 3.996, 17.941], [0.988, 4.068, 17.699], [9.276, 8.154, 17.505], [4.043, 7.835, 19.287], [5.749, 7.645, 22.752], [8.905, 10.726, 17.362], [6.035, 5.391, 17.316], [4.025, 5.309, 19.402], [7.495, 1.097, 23.112], [4.002, 6.35, 23.124], [5.131, 3.124, 15.222], [0.354, 3.964, 15.817], [5.516, 2.963, 17.953], [3.999, 10.23, 21.636], [7.426, 5.231, 19.564], [5.783, 10.566, 17.282], [7.499, 6.35, 23.13], [4.065, 8.712, 15.708], [9.249, 9.116, 21.362], [9.865, 5.428, 13.259], [9.197, 1.224, 19.094], [5.749, 3.866, 21.358], [0.506, 6.351, 23.133], [2.245, 2.391, 22.744], [10.184, 2.572, 18.07], [5.799, 1.262, 18.998], [7.481, 9.166, 17.69], [9.13, 5.295, 17.631], [0.5, 10.232, 21.638], [0.494, 1.097, 23.113], [9.251, 7.648, 22.758], [0.367, 9.332, 17.787], [7.498, 4.984, 21.655], [7.234, 5.546, 14.407], [3.996, 3.539, 23.173], [0.503, 8.794, 23.172], [7.484, 8.742, 15.627], [6.553, 3.759, 12.297], [3.201, 6.756, 10.644], [10.618, 7.227, 15.428], [2.232, 8.548, 17.575], [9.381, 5.441, 15.437], [2.367, 7.138, 15.64], [5.75, 7.945, 17.5], [4.102, 5.788, 15.531], [9.533, 8.903, 14.83], [0.494, 7.762, 19.263], [5.82, 7.168, 15.366], [1.97, 8.461, 12.259], [7.51, 7.733, 19.212], [5.102, 10.354, 14.698], [7.97, 5.739, 12.027], [9.841, 1.88, 15.873], [2.107, 1.462, 12.429]]}, "notes_on_the_results": {"known_limit": "Where our DFT code holds a lanthanide's 4f shell in the core, it uses pslibrary's PAW files with an added f projector. That projector was set by agreement with VASP, so a repeat in VASP isn't wholly independent. "}, "run_times": ["melt and quench of 2 cells with the learned potential PET-MAD, 64 runs (162 atoms): 2,986 to 5,353 s each on 4 vCPUs (AMD EPYC, Intel Xeon).", "r²SCAN relaxation in our DFT code, 128 runs (162 atoms): 137 to 1,012 s each on 16 vCPUs (AMD EPYC, Intel Xeon).", "HSE06 single point in our DFT code, 4 runs (162 atoms): 480 to 729 s each on 16 vCPUs (AMD EPYC)."]}